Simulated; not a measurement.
{"formula": "BaTe2", "space_group": "C2/m", "property": "effective masses", "method": {"name": "r²SCAN+rVV10 without spin–orbit coupling or phonons, as the bare bands' conductivity masses, averaged over each edge's carriers at 300 K", "program": "The DFT code and BoltzTraP2 26.3.1"}, "notes": ["The layers lie in the bc plane.", "A carrier's mass is the harmonic mean over directions.", "The distance to the next band is the least at one k-point, among the states within 0.1 eV of the edge.", "Spin–orbit coupling on its heavy atoms can change the masses markedly.", "Coordinates of k are in the reciprocal axes of the conventional cell."], "caution": "Some of these results are doubtful; see the notes after them.", "values": {"electron_mass_mₑ": 0.33, "electron_masses_by_direction_mₑ": {"at 4° from a": 0.22, "along b": 0.23, "at 4° from the normal to the ab plane": 4.4}, "electron_mass_within_layers_mₑ": 0.41, "electron_density_of_states_mass_mₑ": 0.56, "effective_density_of_conduction_states_at_300_K_per_cm3": 1.1e+19, "conduction_bottom_at": "zone-boundary point k = (1, 0, 0)", "distance_to_the_next_conduction_band_eV": 0.7, "hole_mass_mₑ": 0.33, "hole_masses_by_direction_mₑ": {"along b": 0.16, "at 10° from a": 0.4, "at 10° from the normal to the ab plane": 2.5}, "hole_mass_within_layers_mₑ": 0.29, "hole_density_of_states_mass_mₑ": 0.51, "effective_density_of_valence_states_at_300_K_per_cm3": 9.2e+18, "valence_top_at": "zone-boundary point k = (1, 0, −0.5)", "distance_to_the_next_valence_band_eV": 1.61}, "structure": {"cell": {"a": 11.308, "b": 4.654, "c": 4.674, "beta": 102.36}, "sites": [["Ba", "2a", 0, 0, 0], ["Te", "4i", 0.3723, 0, 0.4537]], "relaxed_in": "r²SCAN+rVV10", "starting_structure": "a calculated one from the Alexandria database"}, "ground_state": {"method": "r²SCAN+rVV10", "program": "dft", "energy_above_hull_meV_per_atom": 85, "magnetic_order": "none"}, "notes_on_the_results": {"notes": ["The gap of these bands, 0.25 eV, is well under HSE06's with spin–orbit coupling, 0.62, so a light band's mass is probably too light.", "The remaining notes are on the crystal's structure and ground state.", "The crystal lies 85 meV per atom above another structure of this formula, one from the Materials Project in space group I4/mcm.", "In r²SCAN+rVV10, a gap as narrow as this crystal's is often half the real one, or less."], "on_the_method": {"known_error": "These bands' gap is far from HSE06's, which our tests don't cover, and a light band's mass can then be off by a factor of two or more."}}, "run_times": {"this_property": ["r²SCAN+rVV10 single point with band energies, 5 runs (3 atoms, 216 k-points): from 14 s (bands at 259 k-points) to 27 s (bands at 291 k-points) on 4 vCPUs, summing to 1.7 min.", "BoltzTraP2, band interpolation and Boltzmann transport (3 atoms, 2 bands, 641 irreducible k-points): 7 s on 4 vCPUs (AMD EPYC).", "Together these used 7.3 vCPU-minutes."]}}